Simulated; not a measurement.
{"formula": "RaPb3Se4", "space_group": "Cmmm", "property": "relaxed structure and formation energy", "method": {"name": "r²SCAN+rVV10", "program": "dft", "known_error": "On compounds with a large volume per atom in our tests, it missed measured formation enthalpies by 0.06 eV per atom and volumes by 1.7% on average."}, "notes": ["A learned potential took the relaxation's first steps, and DFT finished it. No distortion of lower symmetry was looked for, except any that an order of spins or orbitals brings, so the crystal may be unstable against one.", "The values with spin–orbit coupling rest on a further run, with no atom moved. All the others leave it out. In our tests on four compounds of Pb, formation energies lay 0.12 eV per atom below measured enthalpies on average without the coupling, and 0.03 below with it.", "The hull is built from a list of measured and predicted phases of these elements, in the same method. Most of those were relaxed by a learned potential and then loosely by DFT, which in a few left the potential's cell as it was.", "Without spin–orbit coupling, which lowers free atoms of Tl, Pb, Bi and Po, the cohesive energy is too high.", "A label such as Pb1 counts that element's sites, in the structure's order.", "The formation energy is relative to bcc Ra, fcc Pb and trigonal Se.", "Our list of phases has no other structure of this formula, so none was compared.", "Nearly all the compounds of Ra from which the hull is built are copies of like elements' compounds, so a missing competing phase is likelier than usual.", "Radium has no stable isotope, so this crystal is radioactive.", "Its two gaps alone don't show whether spin–orbit coupling has inverted the bands.", "Without spin–orbit coupling, the gap in r²SCAN+rVV10 of a compound of Pb, Bi or Po can be far wider than the real one, as it is in PbTe and Bi₂Te₃.", "With spin–orbit coupling a gap in r²SCAN+rVV10 is usually too narrow, unless the bands are inverted, so it needn't be nearer the real one than the gap without."], "values": {"formation_energy_eV_per_atom": -1.03, "energy_above_hull_meV_per_atom": 35, "cohesive_energy_eV_per_atom": 3.75, "band_gap_eV": 1.1, "gap_is_direct": true, "least_direct_gap_eV": 1.1, "density_g_per_cm3": 7.67, "volume_Å3_per_atom": 31.47, "magnetic_order": "none", "formation_energy_with_spin_orbit_eV_per_atom": -0.946, "band_gap_with_spin_orbit_eV": 0.38, "least_direct_gap_with_spin_orbit_eV": 0.38, "dimensions_of_bonding": 3, "is_polar": false, "nearest_neighbours_Å": {"Pb–Se": 3.06, "Ra–Se": 3.25}, "neighbours": {"Ra": "6 Se (2 at 3.25 and 4 at 3.26 Å) [RaSe₆ octahedron, angles 86 to 94°]", "Pb1": "6 Se at 3.06 Å [PbSe₆ octahedron, angles 86 to 94°]", "Pb2": "6 Se at 3.16 Å [PbSe₆ octahedron, angles 86 to 94°]", "Se1": "4 Pb (2 at 3.06 and 2 at 3.16 Å) and 2 Ra at 3.26 Å", "Se2": "5 Pb (1 at 3.06 and 4 at 3.16 Å) and 1 Ra at 3.25 Å"}, "lowest_mixture_of_other_formulas": [{"formula": "PbSe", "space_group": "Fm-3m", "share_of_atoms": 0.75, "formation_energy_eV_per_atom": -0.669, "structure_is_from": "the Materials Project"}, {"formula": "RaSe", "space_group": "Fm-3m", "share_of_atoms": 0.25, "formation_energy_eV_per_atom": -2.251, "structure_is_by_analogy": true}], "energy_above_that_mixture_meV_per_atom": 35}, "structure": {"cell": {"a": 8.944, "b": 12.615, "c": 4.463}, "sites": [["Ra", "2a", 0, 0, 0], ["Pb", "2b", 0.5, 0, 0], ["Pb", "4f", 0.25, 0.25, 0.5], ["Se", "4h", 0.2654, 0, 0.5], ["Se", "4i", 0, 0.2576, 0]], "relaxed_in": "r²SCAN+rVV10", "before_relaxation": {"source": "a guess, made by putting other elements into another crystal's structure, with its cell estimated from like compounds, by learned potentials and a fit to DFT's volumes", "space_group": "Cmmm", "cell": {"a": 9.009, "b": 12.721, "c": 4.501}, "sites": [["Ra", "2a", 0, 0, 0], ["Pb", "2b", 0.5, 0, 0], ["Pb", "4f", 0.25, 0.25, 0.5], ["Se", "4h", 0.2707, 0, 0.5], ["Se", "4i", 0, 0.2608, 0]]}}, "notes_on_the_results": {"notes": ["Through its 6 Se, Ra shares edges with 2 Ra and 10 Pb, and corners with 6 Pb. Through its 6 Se, Pb1 shares edges with 2 Ra and 10 Pb, and corners with 6 Ra. Through its 6 Se, Pb2 shares edges with 4 Ra and 8 Pb, and corners with 6 Pb (Pb–Se–Pb 175 to 177°).", "The relaxed crystal is itself among the listed phases, one built by analogy with a form of BaPb₃Se₄.", "No moments survive from a start with parallel spins.", "The band gap is direct, at Γ. The valence bands are as high at the zone-boundary point k = (0.5, 0.5, 0.5), to within 0.01 eV. Here k is in the reciprocal axes of the conventional cell."]}, "run_times": {"relaxation_and_ground_state": ["The learned potential PET-MAD, first guess at the structure, which DFT may not use (8 atoms): 10 s on 4 vCPUs (AMD EPYC).", "r²SCAN+rVV10 single point, 2 runs (8 atoms, 32 k-points): 25 s and 48 s (spin-polarised) on 4 vCPUs (Intel Xeon).", "r²SCAN+rVV10 relaxation (8 atoms, 32 k-points, 6 steps): 2.2 min on 4 vCPUs (Intel Xeon).", "r²SCAN+rVV10 relaxation (8 atoms, 144 k-points, 5 steps): 21 s on 16 vCPUs (AMD EPYC).", "r²SCAN+rVV10 single point with band energies, 2 runs (8 atoms, 45 k-points): 29 s (bands at 22 k-points) and 68 s (bands at 63 k-points) on 4 vCPUs (Intel Xeon).", "r²SCAN+rVV10+SOC single point with band energies, 2 runs (8 atoms, 32 k-points): 34 s (bands at 8 k-points) and 3.1 min (with a search for the band edges over many further k-points) on 16 vCPUs (AMD EPYC).", "Together these used 86 vCPU-minutes."]}}